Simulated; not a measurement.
{"material": "amorphous Ge₃₅Se₃₈Te₂₇", "nominal_atomic_percent": {"Ge": 35.0, "Se": 38.0, "Te": 27.0}, "how_its_cells_were_made": "A learned potential (a NEP) cooled 6 melts of about 100 atoms (starting temperature 1200 K) at 0.7 K/ps, under 0.3 GPa, and another, PET-MAD, annealed them. VASP, in r²SCAN+rVV10 without spin, then relaxed each glass's atoms and volume at 0 K. The melts were cooled under a load, which was chosen to bring six trial glasses near their measured densities. So fast a quench leaves more disorder than a real glass has, and the composition may really crystallise or unmix.", "cell": "Number 2 of 6. One cell's values scatter about the glass's.", "atoms_in_the_cell": {"Ge": 35, "Se": 38, "Te": 27}, "structure": {"method": "A learned potential's quench, last relaxed in r²SCAN+rVV10 by our DFT code.", "cubic_cell_side_angstrom": 14.668, "positions_angstrom": {"Ge": [[11.5, 6.15, 10.03], [7.77, 1.8, 10.33], [3.9, 1.67, 12.12], [9.92, 10.77, 9.1], [6.81, 4.39, 2.43], [14.56, 13.5, 4.86], [12.94, 11.27, 7.49], [0.61, 6.57, 8.55], [12.66, 13.12, 10.19], [5.75, 10.59, 9.77], [8.23, 7.52, 4.41], [2.04, 3.31, 1.47], [7.83, 4.53, 8.41], [8.35, 4.01, 5.9], [4.12, 2.63, 4.46], [3.29, 13.23, 4.64], [5.49, 10.66, 5.77], [3.77, 12.3, 13.11], [14.19, 2.15, 3.95], [8.91, 1.05, 7.45], [14.58, 2.78, 0.14], [5.91, 7.28, 8.06], [1.09, 3.62, 10.52], [7.57, 0.9, 3.72], [13.49, 5.16, 2.61], [10.76, 11.8, 13.43], [11.81, 0.31, 0.34], [0.93, 2.02, 6.18], [1.79, 9.45, 13.89], [14.04, 8.83, 1.92], [3.93, 4.26, 0.17], [4.57, 7.51, 13.27], [8.01, 7.69, 11.25], [0.98, 14.61, 11.57], [8.92, 14.35, 0.52]], "Se": [[12.78, 0.34, 4.89], [14.59, 8.08, 14.43], [13.68, 11.36, 5.28], [6.73, 1.92, 8.16], [5.06, 4.77, 3.98], [9.68, 6.07, 5.55], [11.13, 12.77, 8.02], [9.97, 1.58, 14.17], [1.35, 11.58, 13.03], [3.04, 3.15, 6.5], [2.56, 8.05, 12.11], [8.65, 2.99, 3.17], [12.42, 7.3, 2.84], [8.63, 3.97, 10.72], [6.86, 14.55, 1.67], [4.45, 8.62, 9.32], [8.54, 12.72, 13.46], [13.11, 4.64, 0.34], [10.62, 13.78, 2.04], [5.7, 1.0, 5.14], [7.36, 10.0, 11.58], [2.7, 1.18, 10.13], [13.74, 1.0, 1.52], [12.58, 13.29, 13.52], [10.34, 2.79, 6.79], [9.46, 0.22, 9.65], [12.33, 3.75, 4.1], [6.11, 3.31, 0.45], [3.45, 3.99, 12.5], [3.8, 6.56, 0.67], [12.87, 10.91, 1.89], [1.54, 14.25, 6.47], [5.42, 5.02, 8.31], [3.31, 11.32, 6.31], [3.36, 9.81, 1.02], [14.51, 11.81, 9.12], [2.4, 5.48, 9.52], [2.96, 1.48, 2.73]], "Te": [[13.79, 7.61, 10.49], [10.32, 7.2, 12.27], [8.28, 10.71, 2.2], [11.5, 9.11, 7.59], [5.67, 7.96, 5.49], [13.91, 5.12, 6.89], [7.19, 11.36, 7.67], [1.5, 8.64, 7.3], [10.9, 9.89, 0.61], [13.49, 5.05, 11.59], [9.52, 9.78, 4.46], [7.7, 6.81, 1.95], [1.36, 5.19, 3.11], [1.33, 8.88, 3.6], [8.91, 14.04, 5.39], [6.25, 5.97, 12.1], [14.21, 2.64, 8.41], [5.4, 9.9, 13.98], [5.73, 11.56, 3.4], [4.23, 12.54, 10.38], [6.38, 0.86, 12.31], [14.12, 8.0, 5.51], [11.74, 10.74, 11.27], [8.46, 7.44, 8.66], [13.84, 1.91, 12.44], [1.22, 12.8, 2.78], [2.56, 0.22, 13.8]]}}, "density": {"method": "The volume that VASP's r²SCAN+rVV10 gave after the learned potential's quench.", "known_error": "It was about 4% under the measured density in 32 chalcogenide glasses and films.", "g_per_cm3": 4.73}, "thermal_conductivity": {"method": "Calculated by the harmonic theory of Allen and Feldman, in r²SCAN+rVV10 without spin, by our plane-wave PAW DFT code. That relaxed the cell's atoms again at its volume, to 0.003 eV/Å, and found its force constants by perturbation theory, at 300 eV and Γ. They were interpolated to 4×4×4 wavevectors, with the long-ranged forces of the Born charges. A mode's diffusivity sums its couplings to the others by the heat flux, and we gave that sum's delta function a Gaussian's standard deviation of 0.36 meV, which is four spacings of the lower half of the modes. The modes have Bose–Einstein statistics, and the structure is frozen at every temperature. Anharmonicity, the long free paths of sound waves, any electrons' heat and a film's interfaces are left out.", "known_error": "It usually reads low, and it failed its check on changes. For about 35 chalcogenide glasses and films at room temperature, it gave a median of about 0.75 of the measured value, and 0.6 to 1.15 for eight in ten. Most bulk selenides read about 0.7, as did Ge₂Sb₂Te₅, the best-measured film, while one laboratory's films and two Te-rich glasses mostly read high. It followed the changes among bulk Ge–Ga–Se glasses, but among like tellurides it did worse than assuming none. Other temperatures are unchecked, and many such glasses soften or crystallise below 600 K.", "at_300_k_w_per_m_k": 0.138, "along_x_y_and_z_at_300_k_w_per_m_k": [0.117, 0.15, 0.147], "by_temperature_w_per_m_k": {"100 K": 0.126, "150 K": 0.133, "200 K": 0.136, "250 K": 0.137, "300 K": 0.138, "400 K": 0.139, "500 K": 0.139, "600 K": 0.139}}, "dielectric_response": {"method": "Perturbation theory in r²SCAN+rVV10 by our DFT code, on one shifted k-point, with the ions' part from the harmonic modes at Γ. One soft mode can dominate that part in a cell.", "known_error": "These weren't checked against measurements, and defect levels in a quenched cell's gap can inflate them. In 99 chalcogenide cells the electronic constant was a median 6% above that of a method in VASP, and the static one 9%. In this cell, the program warned that the k-points may be too few for this response.", "electronic_dielectric_constant": 10.6, "static_dielectric_constant": 16.7, "mean_born_charges_e": {"Ge": 2.27, "Se": -1.54, "Te": -0.77}}, "run_times": ["r²SCAN+rVV10 relaxation, perturbation theory with a field and Allen–Feldman sums in our DFT code (100 atoms): 1,359 s on 16 vCPUs (AMD EPYC)."]}